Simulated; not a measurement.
{"formula": "Cs2Sb4S7", "space_group": "P2_1/c", "property": "Mössbauer parameters", "of": {"nucleus": "121Sb"}, "method": {"name": "r²SCAN+rVV10", "program": "dft", "known_error": "In our tests its isomer shifts missed 16 measured ones by 0.5 mm/s on average, and its quadrupole couplings missed 83 measured ones of various elements, three of them Sb's, by 10% in the median."}, "notes": ["The parameters are for atoms at rest. Velocities are for the γ ray of 37.13 keV. The coupling is eQVzz, for the ground level's tabulated quadrupole moment Q of −543 mb (Stone, IAEA, INDC(NDS)-0833, 2021). A site's number counts its element's sites in the structure's order.", "The isomer shift is against InSb, from the density at the nucleus by a straight line that is fitted to the measured shifts of 16 sites. In our tests that line put InSb itself at +0.47 mm/s, and not at zero. How well it ranks similar crystals hasn't been tested.", "Spin–orbit coupling is left out, which can move the gradients at and beside Sb. In our tests it moved some heavy elements' by next to nothing, and Bi's in Bi₂Se₃ by over half.", "The remaining notes are on the crystal's structure and ground state.", "The gap in r²SCAN+rVV10 is typically 20 to 30% too narrow, by our tests."], "caution": "The crystal's structure or ground state is in some doubt; see the notes after the results.", "values": {"sites": {"Sb1": {"isomer_shift_mm_per_s": -4.0, "quadrupole_coupling_mm_per_s": 9.7, "Vzz_1e21_V_per_m2": -22.1, "asymmetry": 0.37, "Vzz_axis": "at 53° to its shortest bond (to S)"}, "Sb2": {"isomer_shift_mm_per_s": -4.4, "quadrupole_coupling_mm_per_s": 8.69, "Vzz_1e21_V_per_m2": -19.8, "asymmetry": 0.36, "Vzz_axis": "at 52° to its shortest bond (to S)"}, "Sb3": {"isomer_shift_mm_per_s": -3.45, "quadrupole_coupling_mm_per_s": 13.63, "Vzz_1e21_V_per_m2": -31.1, "asymmetry": 0.36, "Vzz_axis": "at 33° to its shortest bond (to S)"}, "Sb4": {"isomer_shift_mm_per_s": -3.27, "quadrupole_coupling_mm_per_s": 13.37, "Vzz_1e21_V_per_m2": -30.5, "asymmetry": 0.4, "Vzz_axis": "at 39° to its shortest bond (to S)"}}, "mean_isomer_shift_mm_per_s": -3.78}, "structure": {"cell": {"a": 11.082, "b": 12.292, "c": 11.681, "beta": 99.72}, "sites": [["Cs", "4e", 0.0242, 0.0715, 0.1676], ["Cs", "4e", 0.4584, 0.5471, 0.8093], ["Sb", "4e", 0.1438, 0.1475, 0.5906], ["Sb", "4e", 0.1967, 0.6427, 0.0493], ["Sb", "4e", 0.2976, 0.1395, 0.9483], ["Sb", "4e", 0.3662, 0.6598, 0.4201], ["S", "4e", 0.0932, 0.2037, 0.8953], ["S", "4e", 0.1999, 0.0286, 0.4382], ["S", "4e", 0.2008, 0.7264, 0.8325], ["S", "4e", 0.241, 0.504, 0.2268], ["S", "4e", 0.2626, 0.538, 0.5415], ["S", "4e", 0.3241, 0.2341, 0.1436], ["S", "4e", 0.4127, 0.705, 0.0843]], "relaxed_in": "r²SCAN+rVV10", "starting_structure": "a calculated one from the Materials Project"}, "ground_state": {"method": "r²SCAN+rVV10", "program": "dft", "energy_above_hull_meV_per_atom": 0, "magnetic_order": "none"}, "notes_on_the_results": {"notes": ["By Löwdin's projections, Sb1's valence shell holds 1.76 s and 2.46 p electrons, of which the p orbital along the axis of Vzz holds 0.97 electrons, and the two across it 0.74 each on average; Sb3's valence shell holds 1.76 s and 2.50 p electrons, of which the p orbital along the axis of Vzz holds 1.02 electrons, and the two across it 0.74 each on average; Sb4's valence shell holds 1.73 s and 2.52 p electrons, of which the p orbital along the axis of Vzz holds 1.03 electrons, and the two across it 0.74 each on average. These counts move charge from anions to cations, so they compare only between sites with like neighbours, and to about 0.03 electron. In our tests such counts followed large changes of a gradient, but not always those of about 10%. In a few test crystals an s electron was worth about −19 mm/s of shift, and a p electron +1.", "The remaining notes are on the crystal's structure and ground state.", "Learned potentials relaxed some other structures of this formula and put them higher, and DFT didn't calculate them, so one may still be lower."]}, "run_times": {"this_property": ["r²SCAN+rVV10 single point with electric field gradients (52 atoms, 36 k-points): 34 s on 16 vCPUs (AMD EPYC).", "r²SCAN+rVV10 single point (52 atoms, 36 k-points): 81 s on 16 vCPUs (AMD EPYC).", "Together these used 31 vCPU-minutes."]}}